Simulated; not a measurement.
{"formula": "LaY4P5", "space_group": "Immm", "property": "band gap", "method": {"name": "HSE06, without phonons or spin–orbit coupling", "program": "dft", "known_error": "In our tests HSE06 closed several narrow gaps, of up to 0.3 eV, and an optical one of 0.75 eV. A zero can also be false where the real crystal has a lower symmetry."}, "structure": {"cell": {"a": 4.07, "b": 5.774, "c": 20.389}, "sites": [["La", "2a", 0, 0, 0], ["Y", "4i", 0, 0, 0.2024], ["Y", "4i", 0, 0, 0.3982], ["P", "2d", 0.5, 0, 0.5], ["P", "4j", 0.5, 0, 0.1055], ["P", "4j", 0.5, 0, 0.3004]], "relaxed_in": "r²SCAN", "starting_structure": "a calculated one from the Alexandria database"}, "values": {"band_gap_eV": 0.0}, "ground_state": {"method": "r²SCAN", "program": "dft", "energy_above_hull_meV_per_atom": 21, "band_gap_eV": 0.0, "magnetic_order": "none"}, "notes_on_the_results": {"notes": ["The valence and conduction bands overlap, by at least 0.25 eV."]}, "run_times": {"this_property": ["HSE06 single point with band energies (10 atoms, 64 k-points, bands at 3 k-points): 19 s on 16 vCPUs (AMD EPYC)."]}}